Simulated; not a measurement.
{"formula": "Zn2SiO4", "space_group": "I-42m", "property": "dielectric response", "method": {"name": "r²SCAN perturbation theory, at 0 K", "program": "dft", "known_error": "In our tests against measurements, in r²SCAN, electronic permittivities of main-group and closed-shell compounds were typically 4% too high (65 crystals), and static ones under 20 were 4% off (85, mostly measured at room temperature)."}, "notes": ["The indices and the reflectance, at normal incidence, hold well below the gap and above the vibrations, and the polarisability is by Clausius and Mossotti's relation. A single permittivity is a mean over directions, and the single index and the reflectance follow from the mean electronic permittivity. The principal indices are listed lowest first, and the birefringence is their spread.", "Tensors have x along a and y in the plane of a and b, and a Born tensor is that of the atom at its site's listed position, with a row for each direction of the field.", "The listed frequencies are harmonic, at Γ and transverse, with each degenerate set given once. Stability away from Γ wasn't calculated.", "The static permittivity is for a cell that keeps its shape, so it leaves out any part from a piezoelectric strain.", "The remaining notes are on the crystal's structure and ground state.", "The gap in r²SCAN is typically 20 to 30% too narrow, by our tests."], "caution": "The crystal's structure or ground state is in some doubt; see the notes after the results.", "values": {"static_permittivity": 6.46, "electronic_permittivity": 3.03, "ionic_permittivity": 3.43, "refractive_index": 1.74, "principal_refractive_indices": [1.734, 1.745, 1.745], "birefringence": 0.011, "reflectance_below_the_gap": 0.073, "electronic_polarisability_Å3_per_formula_unit": 8.29, "static_permittivity_tensor": [[6.24, 0, 0], [0, 6.24, 0], [0, 0, 6.9]], "electronic_permittivity_tensor": [[3.05, 0, 0], [0, 3.05, 0], [0, 0, 3.01]], "born_charges_e": [{"site": "Zn", "mean": 2.11, "tensor": [[2.19, 0.1, 0], [-0.1, 2.19, 0], [0, 0, 1.93]]}, {"site": "Si", "mean": 2.97, "tensor": [[2.76, 0, 0], [0, 2.76, 0], [0, 0, 3.4]]}, {"site": "O", "mean": -1.8, "tensor": [[-1.79, 0.08, -0.44], [0.08, -1.79, -0.44], [-0.43, -0.43, -1.82]]}], "infrared_active_frequencies_cm-1": [178, 219, 274, 371, 459, 568, 891, 911], "permittivity_that_each_adds": [0.75, 0.2, 1.0, 0.39, 0.07, 0.52, 0.23, 0.28], "other_optical_frequencies_cm-1": [144, 377, 511, 544, 846], "highest_polar_longitudinal_frequency_cm-1": 1000}, "measured": ["Measured on Zn2SiO4 (willemite, R-3): refractive index 1.691 (at 589 nm).", "Measured on Zn2SiO4 (willemite, R-3): refractive index 1.69 (at 589 nm, single value listed).", "Measured on Zn2SiO4 (willemite, R-3): size of the birefringence 0.03 (at 589 nm).", "Measured on Zn2SiO4 (β): size of the birefringence 0.009 (at 589 nm).", "Measured on Zn2SiO4 (willemite, R-3): static permittivity 6.6 (ceramic, millimetre-wave frequency).", "Measured on Zn2SiO4 (willemite, R-3): static permittivity 6.6 (ceramic, microwave frequency)."], "structure": {"cell": {"a": 4.727, "c": 7.692}, "sites": [["Zn", "4d", 0, 0.5, 0.25], ["Si", "2a", 0, 0, 0], ["O", "8i", 0.2, 0.2, 0.1215]], "relaxed_in": "r²SCAN", "starting_structure": "a calculated one from the Alexandria database"}, "ground_state": {"method": "r²SCAN", "program": "dft", "energy_above_hull_meV_per_atom": 30, "magnetic_order": "none"}, "notes_on_the_results": {"notes": ["Of the 3.43 that the ions add to the mean permittivity, 1.00 comes from the vibration at 274 cm⁻¹ (kinetic energy 53% O and 39% Zn), 0.75 from that at 178 cm⁻¹ (60% O and 36% Zn) and 0.52 from that at 568 cm⁻¹ (79% O and 17% Si). The polar vibrations' mean frequency, weighted by what each adds and taken over inverse squares, is 272 cm⁻¹.", "The lowest optical vibration's kinetic energy is 98% Zn, and the highest one's 59% O and 41% Si.", "The remaining notes are on the crystal's structure and ground state.", "The crystal lies 30 meV per atom above another structure of this formula, a measured one (COD 9007627) in space group R-3."]}, "run_times": {"this_property": ["r²SCAN DFPT Γ-point phonons, permittivity and Born charges with their ground state (7 atoms, 5×5×5 k-mesh, further k-points of its own for the field's response): 26 s on 4 vCPUs (Intel Xeon)."]}}